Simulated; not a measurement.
{"formula": "LiMnSnS4", "space_group": "Imma", "property": "electric field gradients and quadrupole couplings", "method": {"name": "r²SCAN", "program": "dft", "known_error": "In our tests on 74 crystals, none a known magnet or with a U, 83 quadrupole couplings lay typically 10% from the measured ones, but small ones can be far off, and in four salts with nearly degenerate d orbitals Fe's Mössbauer splittings were mostly 1.6 to 3 times too large."}, "notes": ["The gradients are for atoms at rest. Vzz is the tensor's principal value of largest size. A coupling is the size of eQVzz/h, for the isotope's tabulated quadrupole moment Q (Stone, IAEA, INDC(NDS)-0833, 2021). A site's number counts its element's sites in the structure's order.", "Spin–orbit coupling is left out, which can move the gradients at and beside Sn. In our tests it moved some heavy elements' by next to nothing, and Bi's in Bi₂Se₃ by over half.", "The gradients are those of the magnetic state, whose order, uneven filling of the orbitals or slight distortion can give a site a gradient or an asymmetry that the structure's symmetry forbids. Where it makes a site's atoms differ, the largest is given. An NQR line leaves out the hyperfine field of that order, which would split it.", "The remaining notes are on the crystal's structure and ground state.", "r²SCAN can choose the wrong magnetic order, or give one to a crystal that really has none."], "caution": "Some of these results are doubtful; see the notes after them.", "values": {"sites": {"Li": {"Vzz_1e21_V_per_m2": 0.0}, "Mn": {"Vzz_1e21_V_per_m2": 0.82, "asymmetry": 0.93, "Vzz_axis": "along b", "isotope": "55Mn", "quadrupole_coupling_size_MHz": 6.51, "highest_NQR_line_MHz": 1.74}, "Sn": {"Vzz_1e21_V_per_m2": 7.29, "asymmetry": 0.26}, "S1": {"Vzz_1e21_V_per_m2": -4.11, "asymmetry": 0.79, "isotope": "33S", "quadrupole_coupling_size_MHz": 6.9, "highest_NQR_line_MHz": 3.79}, "S2": {"Vzz_1e21_V_per_m2": -7.87, "asymmetry": 0.85, "isotope": "33S", "quadrupole_coupling_size_MHz": 13.2, "highest_NQR_line_MHz": 7.36}}}, "structure": {"cell": {"a": 7.074, "b": 7.334, "c": 10.892}, "sites": [["Li", "4e", 0, 0.25, 0.6418], ["Mn", "4c", 0.25, 0.25, 0.25], ["Sn", "4a", 0, 0, 0], ["S", "8h", 0, 0.0303, 0.2391], ["S", "8i", 0.2529, 0.25, 0.4954]], "relaxed_in": "r²SCAN", "starting_structure": "a calculated one from the Alexandria database"}, "ground_state": {"method": "r²SCAN", "program": "dft", "energy_above_hull_meV_per_atom": 4, "magnetic_order": "antiferromagnetic"}, "notes_on_the_results": {"notes": ["By Löwdin's projections, Mn's d orbitals hold 5.30 electrons, and dxy + dx²−y² − (dxz + dyz)/2 − dz² is +0.09, with z along the axis of Vzz. These counts move charge from anions to cations, so they compare only between sites with like neighbours, and to about 0.03 electron. A positive imbalance makes Vzz more positive, but uneven p orbitals, which aren't counted, often outweigh it.", "At Li, Vzz is under 0.005 in size, and is counted as zero.", "Where the asymmetry is near 1, Vzz's sign and axis say little.", "The remaining notes are on the crystal's structure and ground state.", "Calculated moments can open a gap as narrow as this crystal's in one that is really a metal, as r²SCAN's do in TaSe₂, though a real gap may also be wider."]}, "run_times": {"this_property": ["r²SCAN single point with electric field gradients (14 atoms, 144 k-points, spin-polarised): 13 s on 16 vCPUs (AMD EPYC).", "r²SCAN single point (14 atoms, 144 k-points, spin-polarised): 20 s on 16 vCPUs (Intel Xeon).", "Together these used 8.8 vCPU-minutes."]}}